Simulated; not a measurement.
{"formula": "Mg2PdAu", "space_group": "P4/mmm", "property": "plasma frequency and Fermi velocity", "method": {"name": "r²SCAN", "program": "The DFT code and BoltzTraP2 26.3.1", "known_error": "In our tests on 28 metals, its plasma frequencies missed the measured ones by 13% in the median and were mostly too high, most of all in the magnets Fe and FeSn, at 1.7 and 2.6 times the measured."}, "notes": ["BoltzTraP2 interpolated the bands from 671 irreducible k-points. The sums over the Fermi surface are at 300 K, without spin–orbit coupling. The plasma frequency is Drude's, unscreened. All electrons are taken to have one mean free path λ, which isn't calculated. Correlations that make electrons heavier are left out."], "structure": {"cell": {"a": 3.21, "c": 6.441}, "sites": [["Mg", "2g", 0, 0, 0.2403], ["Pd", "1c", 0.5, 0.5, 0], ["Au", "1d", 0.5, 0.5, 0.5]], "relaxed_in": "r²SCAN", "starting_structure": "a calculated one from the Open Quantum Materials Database"}, "values": {"plasma_frequency_eV": 7.75, "rms_fermi_velocity_1e5_m_per_s": 11.2, "resistivity_times_mean_free_path_1e-16_ohm_m2": 9.49, "lowest_plasma_frequency_eV": 7.75, "highest_plasma_frequency_eV": 7.77, "resistivity_times_mean_free_path_along_best_axis_1e-16_ohm_m2": 9.36, "resistivity_times_mean_free_path_along_worst_axis_1e-16_ohm_m2": 9.77}, "ground_state": {"method": "r²SCAN", "program": "dft", "energy_above_hull_meV_per_atom": 1, "magnetic_order": "none"}, "notes_on_the_results": {"notes": ["The plasma frequency is 7.75 eV in the ab plane and 7.77 along c, with a root mean square of 7.75. On their own k-mesh, these sums have 0.30 states per eV and atom at the Fermi level.", "The resistivity times λ is 9.36 × 10⁻¹⁶ Ω m² in the ab plane and 9.77 along c, with a harmonic mean of 9.49."]}, "run_times": {"this_property": ["r²SCAN single point with band energies, 5 runs (4 atoms, 648 k-points): from 9 s (bands at 108 k-points) to 17 s (bands at 671 k-points) on 4 vCPUs (AMD EPYC), summing to 63 s.", "BoltzTraP2, band interpolation and Boltzmann transport, 3 runs (4 atoms, 4 bands): from 9 s (108 irreducible k-points) to 11 s (671 irreducible k-points) on 4 vCPUs (Intel Xeon), summing to 30 s.", "Together these used 6.2 vCPU-minutes."]}}